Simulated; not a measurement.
{"formula": "CoAu3(NH3)6(CN)6·2H2O", "space_group": "P-1", "property": "refractive index and optical absorption", "method": {"name": "r²SCAN+rVV10 by independent particles, moved to HSE06's gap, without excitons, local fields, phonons or spin–orbit coupling", "program": "dft", "known_error": "In our tests on three crystals of molecules or rare-gas atoms the refractive index was 6 to 9% too high, partly because their relaxed cells are denser than the measured ones."}, "notes": ["If p, d or f levels of Au form a band edge, spin–orbit coupling mixes them, which can brighten a weak or forbidden transition, though not one that parity forbids, and can shrink the spread between polarisations.", "The onsets rest on HSE06's gap, which is too narrow in such crystals, and leave out excitons, which lower a real edge and so take back much of that error, or reverse it. In our two tests, that gap lay 0.3 and 0.4 eV above the measured edge of absorption.", "Coordinates of k are in the reciprocal axes of the conventional cell.", "The remaining notes are on the crystal's structure and ground state.", "In a crystal of molecules, the gap in r²SCAN+rVV10 was typically 35 to 45% narrower than by G₀W₀ in our tests.", "With spin–orbit coupling a gap in r²SCAN+rVV10 is usually too narrow, so it needn't be nearer the real one than the gap without.", "r²SCAN puts the magnetic metals Cr, Fe and Co too low in energy beside many of their compounds, so this crystal's energy above the hull may be too high."], "caution": "Some of these results are doubtful; see the notes after them.", "structure": {"cell": {"a": 6.979, "b": 7.615, "c": 8.922, "alpha": 94.28, "beta": 89.12, "gamma": 104.19}, "sites": [["Co", "1a", 0, 0, 0], ["Au", "1g", 0, 0.5, 0.5], ["Au", "2i", 0.4342, 0.696, 0.4749], ["C", "2i", 0.0651, 0.2811, 0.5692], ["C", "2i", 0.3936, 0.5856, 0.2665], ["C", "2i", 0.4682, 0.8147, 0.6804], ["O", "2i", 0.1507, 0.515, 0.8767], ["N", "2i", 0.0236, 0.1568, 0.1874], ["N", "2i", 0.1044, 0.1561, 0.6163], ["N", "2i", 0.1407, 0.8429, 0.0924], ["N", "2i", 0.2515, 0.1442, 0.9281], ["N", "2i", 0.3594, 0.5203, 0.1448], ["N", "2i", 0.4806, 0.8796, 0.8034], ["H", "2i", 0.0402, 0.9168, 0.7254], ["H", "2i", 0.0501, 0.7191, 0.113], ["H", "2i", 0.0396, 0.7363, 0.8205], ["H", "2i", 0.1674, 0.2123, 0.2169], ["H", "2i", 0.2509, 0.8182, 0.0241], ["H", "2i", 0.2312, 0.1876, 0.8252], ["H", "2i", 0.2308, 0.5204, -0.0328], ["H", "2i", 0.2066, 0.8993, 0.1913], ["H", "2i", 0.3148, 0.2556, -0.0029], ["H", "2i", 0.2441, 0.5211, 0.7952], ["H", "2i", 0.3535, 0.0687, 0.9116]], "relaxed_in": "r²SCAN+rVV10", "starting_structure": "a calculated one from the Materials Cloud three-dimensional crystals database, as copied in the data set Massive Atomic Diversity"}, "values": {"refractive_index_at_long_wavelengths": 1.82, "electronic_permittivity": 3.33, "refractive_index_at_589_nm": 1.88, "refractive_index_at_589_nm_by_polarisation": {"at 22° from b": 1.84, "at 42° from a": 1.86, "at 38° from c": 1.93}, "birefringence_at_long_wavelengths": 0.087, "birefringence_at_589_nm": 0.09, "abbe_number": 20, "onset_of_direct_absorption_at_1_per_μm_eV": 3.75, "onset_above_band_gap_eV": 0.1, "onset_of_direct_absorption_at_10_per_μm_eV": 4.01, "direct_absorption_at_589_nm_per_μm": 0, "efficiency_of_an_ideal_solar_cell_0.5_μm_thick_by_direct_absorption_percent": 0.5}, "ground_state": {"method": "r²SCAN+rVV10", "program": "dft", "energy_above_hull_meV_per_atom": 107, "magnetic_order": "none"}, "notes_on_the_results": {"notes": ["Every transition is moved up by 0.95 eV, which makes the least direct gap 3.66 eV, as in HSE06. That is also its band gap, to within 0.02 eV.", "The transition across r²SCAN+rVV10's least direct gap, at the zone-boundary point k = (0.5, 0, −0.5), is weak: its Kane energy 2|p|²/m is 0.11 eV, as a mean over polarisations. The first transition at that point whose mean Kane energy is 1 eV or more lies 0.75 eV higher.", "Some polarisation reaches 1 per μm at 3.69 eV, and each has done so by 4.16 eV. But they don't all reach it at once until 4.91 eV.", "Up to 11 eV, the mean ε₂, smoothed by 0.1 eV, has 6 peaks, of which the lowest in energy and the most prominent are 4.5 at 4.4 eV, 3.8 at 6.8 eV, 4.0 at 7.6 eV and 2.7 at 10.2 eV.", "Spin–orbit coupling, which is left out, narrows the least direct gap by 0.21 eV, and may move the onsets by as much.", "If this gap lies between the filled and the empty d levels of Co, HSE06 may overstate it, since in pyrite it sets such levels over 1 eV farther apart than GW does (Zhang and Jiang, 2021, Front. Chem. 9, 747972). The onsets would then be too high, and the index too low.", "The remaining notes are on the crystal's structure and ground state.", "The crystal's relaxation moved far from the starting structure."]}, "run_times": {"this_property": ["HSE06 single point with band energies (46 atoms, 24 k-points, bands at 5 k-points): 38 s on 32 vCPUs (Intel Xeon).", "r²SCAN+rVV10 single point with independent-particle optics (46 atoms, 48 k-points, 213 bands, k·p interpolation between the k-points): 2.1 min on 16 vCPUs (Intel Xeon).", "r²SCAN+rVV10 single point with independent-particle optics (46 atoms, 48 k-points, 1 k-point for the optics, 70 empty bands): 50 s on 16 vCPUs (Intel Xeon).", "Together these used 68 vCPU-minutes."]}}